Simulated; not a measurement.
{"material": "amorphous SiO₂/largely crystalline HfO₂ with an oxide layer of 75% Tc and 25% Ba", "family": "dipole layers between amorphous silica and largely crystalline hafnia", "design": {"dopant": "Tc", "codopant": "Ba", "share": 25}, "added_cations_1e14_per_cm2": {"Ba": 1.81, "Tc": 5.44}, "method": "Learned potentials made this structure. NEP89 quenched the two films, and PET-MAD relaxed them, and then, with every mass set to 25 u, melted the middle of the stack at 5000 K, held it at 3200 K for 4.5 ps, cooled it to 1400 K in 9 ps and then to 100 K, and relaxed it. r²SCAN at 500 eV (PAW, Γ point, dipole correction) then relaxed it for up to 12 steps, towards 0.12 eV/Å. Atoms tagged 0 stayed where the potentials put them, and those tagged 2 moved as one body. The undoped stacks' and crystalline oxides' values were calculated beforehand in the DFT code, with the same PAW files. A threshold shift is the vacuum step of a blank, which is the same stack with a layer of HfO₂, less this stack's. In trials with Tc alone, no chain of bonds joined the silica to the hafnia in 8 of 11 cells. The shift of such a cell is that of two separate faces with the oxide between them, and not of a bonded gate stack.", "check_against_measurements": "This method missed its check: for six elements, differences between mean shifts were 0.32 V off, where 0.25 was allowed and predicting no change gives 0.44. That supports a large change's direction, and not its size. The other quantities are unchecked. No measured shift was compared for Ba. No measured shift was compared for Tc.", "limits": "There is no silicon channel, gate metal or fixed charge, and the layer was put at the interface by hand. The potentials have no explicit long-range electrostatics. PET-MAD's energies favour large dipoles more than r²SCAN's do, so it probably exaggerates differences between layers. The slab's free faces can set its gap. The melt's height is fixed by an assumed volume for each oxide, which the added thickness mostly repeats.", "note": "This is one small glass. Its step scatters from glass to glass by 0.6 to 1.2 V, depending on the layer, so only the mean of many is a prediction. A state's shares are as the DFT code divides it among the atoms, and another division would give other shares.", "zero_of_the_shifts": "The blank only adds HfO₂ to HfO₂, which should shift nothing, yet its vacuum step lies 0.26 ± 0.05 V from that of the stack with no layer, for an unknown cause. So the zero of these shifts is unsure by about that much, and those from the blank were mostly more negative than the measured ones.", "r2SCAN": {"vacuum_step_hafnia_less_silica_eV": -1.444, "slab_gap_eV": 1.21, "highest_filled_state_shares": {"O": 0.93, "Si": 0.0, "Hf": 0.06, "Tc": 0.0, "Ba": 0.0}, "lowest_empty_state_shares": {"O": 0.47, "Si": 0.0, "Hf": 0.01, "Tc": 0.51, "Ba": 0.01}, "threshold_shift_V": 0.062, "largest_force_left_eV_per_angstrom": 0.097, "dopants": {"Ba": {"effective_coordination_number": 5.64, "oxygen_bond_angstrom": 2.7, "share_of_its_oxygens_on_Si": 0.17, "share_of_its_oxygens_on_Hf": 0.33}, "Tc": {"effective_coordination_number": 3.92, "oxygen_bond_angstrom": 1.718, "share_of_its_oxygens_on_Si": 0.08, "share_of_its_oxygens_on_Hf": 0.29}}, "Si_O_Si_bridges": 46, "oxygens_on_one_Si": 4, "O_O_bonds": 0}, "structure_from_the_learned_potentials": {"cell_angstrom": [10.5, 10.5, 32.0], "elements": "O O O O O O O O Si O Si O O O Si O Si O O Si O Si O O Si Si Si O O O Si O O O Si O Si O O O Si O O O O O O O O Si Si Si Si O Si O O O O Si O O Si O Si O Si O O O Si Si Hf O O Hf Hf O O O O Hf O O O O O Hf O Hf O O O O Hf O O Hf O Hf O Hf O O O O O O Hf O O O O Hf Hf Hf O Hf O O Hf O O O Hf O Hf O O O Hf Hf O O Hf O Hf O O O Hf O Hf O O O O O Tc O O O O Tc O Ba Ba Tc O O O O Tc O Tc O O O O O O O O O Tc", "tags": "0010101011011011001010000001111001010101011010001010001011110011101010112121222212122121111211212112121222112222121121221121221221221121111212111111111111111111111111111111111", "positions_angstrom": [[5.346, 7.885, 5.664], [6.791, 5.822, 6.065], [6.521, 0.727, 10.582], [0.037, 2.566, 6.88], [8.457, 10.172, 15.268], [3.437, 4.273, 8.299], [8.576, 5.201, 12.281], [1.665, 0.792, 5.912], [3.792, 8.692, 11.543], [9.648, 10.211, 12.834], [1.586, 2.216, 6.674], [7.225, 5.031, 10.037], [0.521, 9.152, 10.888], [2.336, 8.826, 7.411], [7.333, 10.237, 9.566], [1.656, 3.341, 10.046], [7.77, 0.373, 6.513], [4.191, 5.452, 6.041], [7.12, 3.066, 11.695], [1.474, 7.513, 7.887], [4.997, 1.708, 12.429], [8.383, 5.905, 6.334], [7.542, 0.557, 8.108], [5.347, 9.317, 7.861], [9.937, 8.491, 6.124], [5.214, 8.133, 8.975], [2.143, 9.734, 6.049], [0.306, 3.794, 12.181], [4.98, 8.242, 12.52], [4.085, 8.092, 10.064], [10.015, 10.352, 11.254], [5.153, 6.782, 8.06], [8.458, 3.424, 8.2], [2.349, 1.973, 12.18], [2.932, 2.97, 9.114], [3.576, 10.283, 11.383], [5.375, 6.476, 6.463], [7.39, 8.928, 13.146], [8.534, 5.994, 7.959], [2.457, 7.898, 11.955], [9.028, 3.075, 6.702], [5.943, 5.337, 12.409], [9.827, 4.852, 9.995], [8.937, 9.77, 6.214], [0.297, 6.53, 11.728], [9.098, 7.178, 5.588], [3.725, 9.862, 5.608], [1.899, 6.135, 7.107], [8.8, 10.127, 10.228], [8.52, 4.809, 9.07], [5.942, 8.561, 13.772], [2.922, 4.879, 6.868], [5.168, 9.394, 6.232], [10.449, 7.977, 7.579], [8.25, 10.21, 13.686], [0.84, 8.941, 5.345], [6.644, 8.718, 9.677], [0.116, 1.349, 11.019], [1.612, 9.172, 17.752], [1.08, 2.61, 11.375], [6.382, 10.398, 5.799], [2.355, 1.893, 8.061], [1.17, 7.681, 10.992], [3.965, 2.169, 10.078], [6.544, 1.59, 11.959], [8.192, 1.866, 6.005], [3.714, 1.394, 11.511], [2.261, 3.598, 6.076], [1.557, 7.223, 9.478], [8.988, 4.465, 5.85], [10.05, 5.109, 11.585], [7.191, 4.658, 11.62], [3.944, 2.403, 26.23], [7.424, 4.68, 15.321], [2.655, 4.156, 26.6], [2.997, 9.093, 22.577], [1.278, 4.155, 25.13], [0.156, 9.405, 24.833], [7.936, 5.898, 24.639], [7.931, 9.4, 24.639], [9.86, 4.334, 19.561], [3.941, 9.403, 26.23], [6.724, 4.163, 22.991], [5.409, 5.904, 24.832], [5.095, 7.653, 26.651], [1.786, 2.591, 20.958], [2.682, 9.403, 24.647], [1.047, 0.619, 20.94], [5.11, 6.143, 17.945], [2.804, 5.901, 22.505], [5.969, 2.315, 16.688], [7.9, 7.652, 26.591], [7.09, 0.628, 22.891], [9.166, 7.421, 22.325], [1.278, 7.656, 25.132], [1.407, 7.673, 23.015], [2.65, 0.653, 26.601], [0.272, 7.743, 21.148], [9.814, 7.297, 19.468], [3.946, 5.903, 26.228], [1.188, 5.884, 21.112], [6.53, 4.154, 25.125], [5.338, 9.512, 14.853], [10.341, 7.656, 26.655], [5.097, 4.154, 26.652], [2.652, 7.656, 26.603], [9.802, 9.849, 21.516], [4.898, 3.536, 19.012], [9.189, 9.403, 26.222], [2.686, 5.907, 24.646], [0.159, 2.405, 24.834], [5.405, 9.405, 24.835], [3.966, 4.354, 22.643], [9.191, 2.404, 26.223], [5.702, 0.61, 21.112], [8.718, 5.77, 18.921], [5.092, 0.654, 26.654], [8.72, 0.757, 20.101], [7.899, 0.656, 26.587], [10.339, 0.654, 26.651], [7.681, 5.921, 22.404], [7.484, 5.889, 20.461], [7.902, 4.156, 26.6], [3.974, 7.428, 22.74], [6.522, 0.655, 25.122], [7.933, 2.412, 24.639], [8.046, 9.176, 22.495], [0.162, 5.906, 24.839], [10.344, 4.152, 26.653], [9.157, 4.369, 22.37], [1.276, 0.655, 25.13], [9.191, 5.902, 26.225], [9.768, 1.94, 21.508], [7.374, 9.811, 20.627], [6.525, 7.655, 25.121], [2.628, 4.978, 18.121], [3.007, 2.673, 22.618], [6.383, 7.156, 14.675], [4.504, 9.687, 21.49], [2.684, 2.401, 24.648], [0.302, 4.004, 21.236], [5.406, 2.405, 24.834], [7.981, 2.683, 22.525], [1.416, 4.146, 23.056], [1.766, 9.14, 20.892], [1.856, 0.617, 22.866], [4.253, 8.832, 18.663], [4.67, 1.858, 22.111], [4.124, 5.138, 18.876], [3.836, 6.325, 14.216], [3.16, 4.714, 12.126], [5.53, 1.077, 19.086], [7.424, 1.015, 13.167], [6.478, 2.446, 18.271], [9.802, 2.878, 15.22], [10.392, 0.528, 16.585], [6.366, 9.625, 17.003], [3.039, 9.962, 18.261], [1.342, 4.746, 15.187], [9.147, 6.773, 14.736], [7.357, 3.936, 18.364], [10.451, 0.568, 19.204], [0.221, 3.968, 16.167], [4.474, 3.71, 14.34], [4.329, 5.015, 13.298], [0.997, 2.926, 17.277], [3.614, 0.324, 16.92], [3.843, 5.834, 20.428], [6.756, 7.689, 22.973], [7.706, 6.869, 17.193], [2.699, 0.62, 19.525], [7.29, 2.168, 20.684], [7.953, 1.266, 18.203], [9.643, 5.134, 16.954], [7.735, 6.316, 15.506]]}, "structure_after_r2SCAN": {"cell_angstrom": [10.5, 10.5, 32.0], "elements": "O O O O O O O O Si O Si O O O Si O Si O O Si O Si O O Si Si Si O O O Si O O O Si O Si O O O Si O O O O O O O O Si Si Si Si O Si O O O O Si O O Si O Si O Si O O O Si Si Hf O O Hf Hf O O O O Hf O O O O O Hf O Hf O O O O Hf O O Hf O Hf O Hf O O O O O O Hf O O O O Hf Hf Hf O Hf O O Hf O O O Hf O Hf O O O Hf Hf O O Hf O Hf O O O Hf O Hf O O O O O Tc O O O O Tc O Ba Ba Tc O O O O Tc O Tc O O O O O O O O O Tc", "tags": "0010101011011011001010000001111001010101011010001010001011110011101010112121222212122121111211212112121222112222121121221121221221221121111212111111111111111111111111111111111", "positions_angstrom": [[5.346, 7.885, 5.664], [6.791, 5.822, 6.065], [6.508, 0.688, 10.587], [0.037, 2.566, 6.88], [8.544, 10.255, 15.221], [3.437, 4.273, 8.299], [8.568, 5.197, 12.26], [1.665, 0.792, 5.912], [3.804, 8.726, 11.555], [9.687, 10.308, 12.802], [1.586, 2.216, 6.674], [7.217, 5.05, 10.016], [0.533, 9.155, 10.889], [2.336, 8.826, 7.411], [7.338, 10.226, 9.556], [1.668, 3.371, 10.042], [7.77, 0.373, 6.513], [4.191, 5.452, 6.041], [7.15, 3.049, 11.609], [1.474, 7.513, 7.887], [5.005, 1.747, 12.42], [8.383, 5.905, 6.334], [7.542, 0.557, 8.108], [5.347, 9.317, 7.861], [9.937, 8.491, 6.124], [5.214, 8.133, 8.975], [2.143, 9.734, 6.049], [0.303, 3.802, 12.166], [5.008, 8.333, 12.534], [4.103, 8.122, 10.08], [10.041, 10.377, 11.214], [5.153, 6.782, 8.06], [8.458, 3.424, 8.2], [2.352, 2.008, 12.187], [2.932, 2.97, 9.114], [3.56, 10.312, 11.403], [5.375, 6.476, 6.463], [7.445, 8.993, 13.097], [8.534, 5.994, 7.959], [2.474, 7.915, 11.957], [9.028, 3.075, 6.702], [5.92, 5.278, 12.371], [9.829, 4.851, 9.988], [8.937, 9.77, 6.214], [0.305, 6.534, 11.716], [9.098, 7.178, 5.588], [3.725, 9.862, 5.608], [1.899, 6.135, 7.107], [8.809, 10.141, 10.216], [8.52, 4.809, 9.07], [6.03, 8.556, 13.762], [2.922, 4.879, 6.868], [5.168, 9.394, 6.232], [10.449, 7.977, 7.579], [8.288, 10.274, 13.647], [0.84, 8.941, 5.345], [6.663, 8.703, 9.656], [0.158, 1.361, 10.952], [1.867, 9.751, 17.2], [1.088, 2.63, 11.357], [6.382, 10.398, 5.799], [2.355, 1.893, 8.061], [1.186, 7.686, 10.992], [3.963, 2.175, 10.08], [6.545, 1.598, 11.93], [8.192, 1.866, 6.005], [3.714, 1.418, 11.517], [2.261, 3.598, 6.076], [1.571, 7.231, 9.478], [8.988, 4.465, 5.85], [10.052, 5.118, 11.572], [7.194, 4.641, 11.584], [4.233, 2.844, 25.899], [7.831, 4.772, 15.15], [2.944, 4.598, 26.269], [3.252, 9.545, 22.232], [1.567, 4.596, 24.799], [0.445, 9.847, 24.503], [8.225, 6.34, 24.309], [8.219, 9.842, 24.308], [10.149, 4.722, 19.231], [4.229, 9.844, 25.9], [7.005, 4.599, 22.659], [5.698, 6.346, 24.501], [5.384, 8.095, 26.32], [2.064, 3.026, 20.62], [2.971, 9.845, 24.317], [1.326, 1.064, 20.574], [5.505, 6.702, 17.682], [3.087, 6.344, 22.17], [6.234, 2.73, 16.394], [8.189, 8.093, 26.261], [7.371, 1.059, 22.561], [9.437, 7.857, 21.979], [1.566, 8.098, 24.801], [1.675, 8.123, 22.674], [2.938, 1.095, 26.271], [0.546, 8.168, 20.815], [10.072, 7.714, 19.134], [4.235, 6.344, 25.897], [1.457, 6.318, 20.777], [6.818, 4.596, 24.794], [5.512, 9.374, 14.983], [10.63, 8.097, 26.324], [5.385, 4.595, 26.322], [2.941, 8.098, 26.272], [10.047, 10.29, 21.177], [5.202, 4.05, 18.671], [9.478, 9.844, 25.892], [2.975, 6.348, 24.316], [0.447, 2.847, 24.503], [5.694, 9.847, 24.504], [4.236, 4.789, 22.242], [9.48, 2.846, 25.893], [5.952, 1.058, 20.829], [9.009, 6.157, 18.611], [5.381, 1.096, 26.324], [8.989, 1.173, 19.828], [8.188, 1.098, 26.257], [10.628, 1.096, 26.321], [7.961, 6.355, 22.075], [7.762, 6.311, 20.13], [8.191, 4.598, 26.27], [4.238, 7.884, 22.398], [6.811, 1.097, 24.792], [8.222, 2.854, 24.309], [8.318, 9.603, 22.176], [0.45, 6.348, 24.508], [10.632, 4.594, 26.323], [9.432, 4.809, 22.034], [1.564, 1.096, 24.799], [9.479, 6.344, 25.895], [10.043, 2.381, 21.191], [7.599, 10.234, 20.298], [6.814, 8.097, 24.791], [3.032, 5.53, 17.66], [3.272, 3.11, 22.286], [6.556, 7.054, 14.438], [4.729, 10.14, 21.098], [2.973, 2.843, 24.317], [0.584, 4.436, 20.92], [5.695, 2.847, 24.504], [8.261, 3.125, 22.202], [1.696, 4.585, 22.727], [2.012, 9.586, 20.546], [2.119, 1.055, 22.516], [4.359, 9.227, 18.373], [4.948, 2.252, 21.906], [4.468, 5.66, 18.523], [3.969, 6.43, 14.198], [3.118, 4.81, 12.151], [5.722, 1.562, 18.806], [7.427, 1.063, 13.155], [6.766, 2.814, 17.961], [10.096, 3.25, 14.984], [10.529, 0.904, 16.23], [6.681, 9.638, 17.09], [3.296, 10.448, 17.835], [1.653, 5.084, 14.834], [9.351, 6.964, 14.363], [7.661, 4.292, 18.044], [10.674, 1.012, 18.868], [0.57, 4.339, 15.877], [4.409, 3.761, 14.354], [4.32, 5.061, 13.3], [1.366, 3.32, 16.986], [4.07, 0.794, 16.598], [4.102, 6.313, 20.067], [7.034, 8.126, 22.64], [8.014, 7.125, 16.867], [2.906, 1.083, 19.108], [7.554, 2.595, 20.358], [8.166, 1.616, 17.897], [10.006, 5.534, 16.632], [8.029, 6.43, 15.228]]}, "run_times": ["melt and quench of 2 cells with the learned potential PET-MAD, 64 runs (175 atoms): 2,248 to 10,662 s each on 4 vCPUs (AMD EPYC, Intel Xeon).", "r²SCAN relaxation, 127 runs (175 atoms): 218 to 2,602 s each on 16 vCPUs (AMD EPYC, Intel Xeon).", "HSE06 single point, 2 runs (175 atoms): 895 to 1,028 s each on 16 vCPUs (AMD EPYC)."]}